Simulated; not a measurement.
{"formula": "Mg(OH)2", "space_group": "P-3m1", "property": "relaxed structure and ground state", "method": {"name": "RPBE", "program": "dft", "in_general": "The crystal is relaxed with density functional theory in a plane-wave PAW code, using RPBE, a GGA functional, with spin. DFT starts from a learned potential's guess (PET-MAD or PET-OMat) where that lies near the starting structure, and from the starting structure too where the guess goes far. A few collinear magnetic orders are tried wherever a moment survives, and the relaxation keeps the starting symmetry unless such an order lowers it. All this is at 0 K, for perfectly ordered crystals, without zero-point energy, spin–orbit coupling, a Hubbard U or long-range dispersion forces."}, "caution": "Some of these results are doubtful; see the notes after them.", "values": {"volume_Å3_per_atom": 10.84, "density_g_per_cm3": 1.79, "formation_energy_eV_per_atom": -1.601, "band_gap_eV": 3.43, "least_direct_gap_eV": 3.43, "magnetic_order": "none"}, "structure": {"cell": {"a": 3.235, "c": 5.984}, "sites": [["Mg", "1a", 0, 0, 0], ["O", "2d", "1/3", "2/3", 0.1743], ["H", "2d", "1/3", "2/3", 0.3354]], "relaxed_in": "RPBE", "starting_structure": "a measured one from the Crystallography Open Database", "before_relaxation": {"space_group": "P-3m1", "cell": {"a": 3.142, "c": 4.766}, "sites": [["Mg", "1a", 0, 0, 0], ["O", "2d", "1/3", "2/3", 0.2216], ["H", "2d", "1/3", "2/3", 0.4303]]}}, "measured": ["Measured at an unlisted temperature: a = 3.142 Å and c = 4.766 Å (Neues Jahrbuch für Mineralogie. Monatshefte, page 137, 1967; COD 1000054). The relaxed volume is 33.1% larger. In the measured cell, the relaxed fractional coordinates put every atom but H within 0.23 Å of its measured place, and every H within 0.46 Å. A measured place of H is often rough, above all where it was found with X-rays, which hardly see H and put it too near the atom that it is bonded to."], "notes_on_the_results": {"notes": ["Relaxed Mg(OH)₂: space group P-3m1, 5 atoms in the primitive cell, 10.84 Å³ per atom, 1.79 g/cm³", "Neighbours: Mg has 6 O at 2.14 Å [MgO₆ octahedron, angles 82 to 98°]. O has 1 H at 0.96 Å and 3 Mg at 2.14 Å. H has 1 O at 0.96 Å. The shortest Mg–Mg distance is 3.23 Å.", "The strongest bonds, judged by their lengths, form layers, and the shortest contact between those is H–H at 2.71 Å.", "DFT ends in this structure from a learned potential's guess, which lay near the starting structure.", "Formation energy: −1.601 eV per atom, from hcp Mg (space group P6_3/mmc), O₂ molecules and H₂ molecules.", "Magnetism: no moments survive from a start with parallel spins.", "Band gap (RPBE): 3.43 eV, direct, at Γ."], "on_the_method": {"caveats": ["Its layers, chains or molecules are all but unbound in this functional, so its volume probably depends on where the relaxation stopped."]}}, "run_times": {"this_calculation": ["RPBE single point (5 atoms, 245 k-points, spin-polarised): 1 s on 4 vCPUs (Intel Xeon).", "RPBE relaxation, 3 runs (5 atoms): from 1 s (196 k-points, 2 steps) to 45 s (245 k-points, 31 steps) on 4 vCPUs (Intel Xeon), summing to 49 s.", "RPBE single point with band energies, 2 runs (5 atoms, 196 k-points): 1 s (bands at 139 k-points) and 1 s (bands at 3 k-points) on 4 vCPUs (Intel Xeon).", "Together these used 3.5 vCPU-minutes."]}}